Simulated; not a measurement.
{"formula": "CsLiSnSe2", "space_group": "C2/m", "property": "Bader charges", "method": {"name": "r²SCAN+rVV10, with Bader's analysis of the density", "program": "our DFT code", "known_error": "In our tests on over 100 crystals, our DFT code's and VASP's mean charges of an element differed by 0.01 e in the median, and by about 0.3 e at most, in perchlorates, where our DFT code's match a calculation with all the electrons."}, "notes": ["Sites are numbered by element in the order of the structure's list, and are given only where an element's atoms differ by 0.05 e or more.", "A Bader charge is not an oxidation state: in a salt it's usually smaller, and in an alloy it also counts how the atoms share the space.", "Our own script averages the atoms' charges, and gives any maximum of the density on a bond between two like atoms of a non-metal or metalloid to those atoms.", "The values leave out spin–orbit coupling.", "The remaining notes are on the crystal's structure and ground state.", "The gap in r²SCAN+rVV10 is typically 20 to 30% too narrow, by our tests."], "values": {"mean_charges_e": {"Cs": 0.78, "Li": 0.87, "Sn": 0.75, "Se": -1.2}, "charges_of_unlike_sites_e": {"Se1": -1.11, "Se2": -1.29}, "mean_basin_volumes_Å3": {"Cs": 39.7, "Li": 3.6, "Sn": 34.3, "Se": 41.8}}, "structure": {"cell": {"a": 15.865, "b": 4.239, "c": 9.85, "beta": 93.32}, "sites": [["Cs", "4i", 0.1465, 0, 0.3062], ["Li", "4i", 0.2015, 0, 0.9297], ["Sn", "4i", 0.4307, 0, 0.234], ["Se", "4i", 0.163, 0, 0.6727], ["Se", "4i", 0.3629, 0, 0.9858]], "relaxed_in": "r²SCAN+rVV10", "starting_structure": "a calculated one from the Alexandria database"}, "ground_state": {"method": "r²SCAN+rVV10", "program": "our DFT code", "energy_above_hull_meV_per_atom": 73, "magnetic_order": "none"}, "notes_on_the_results": {"notes": ["The basins leave out 3% of the cell, where the density is under 0.001 electrons per bohr³."]}, "run_times": {"this_property": ["Our DFT code, r²SCAN+rVV10 single point with Bader charges (10 atoms, 120 k-points): 15 s on 16 vCPUs (Intel Xeon)."]}}